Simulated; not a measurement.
{"formula": "TeO2", "space_group": "P4_12_12", "property": "a dopant's or impurity's charge states, levels and formation energy", "of": {"defect": "Mo on Te's site"}, "series": ["Guests on Te's site in TeO2 (P4_12_12)", "Mo on Te's site in different crystals"], "results": {"r²SCAN": {"method": {"name": "r²SCAN supercell at one k-point, searched from several starting structures in PBEsol, corrected for its size, and set against HSE06's band edges, with the energies of the states that are stable or nearly so from a larger supercell of 96 atoms", "program": "VASP 6.6.1 for the supercells and the alignment of the band edges, and our DFT code for the host's permittivities, gap in HSE06 and competing phases, with our own scripts for the search, the relaxations and the size correction", "known_error": "As it's run here, against 33 measured levels of 4d and 5d metals on a site (21 in Si or Ge), this method was 0.18 eV off on average, or 14% of the gap (35% at worst), and mostly too high, where guessing mid-gap is 26% off. Any that it didn't find in the gap (5) count as at its edge. That passed our mark. The tests of the method as it's run here weren't blind: the calculation, and our rules for which values count, were refined after results on those cases had been seen, though nothing was fitted to them. Formation energies were checked only for 8 interstitial 3d metals in Si, and were 0.43 eV (16%) from measured ones on average, and mostly too low.", "formation_energies": "They are VASP's, all lowered by 0.12 eV, which is our DFT code's difference from it on single points at a charge of +2, each with its own elements. That is because VASP's PAW files here are lighter."}, "values": {"host_band_gap_in_HSE06_eV": 4.17, "stable_charges": [2, 0, -1, -2], "transition_levels": [{"charges": "+2/0", "above_valence_band_eV": 2.15, "below_conduction_band_eV": 2.01}, {"charges": "0/-1", "above_valence_band_eV": 2.78, "below_conduction_band_eV": 1.39}, {"charges": "-1/-2", "above_valence_band_eV": 3.41, "below_conduction_band_eV": 0.76}], "formation_energy_with_fermi_level_at_valence_band_top_eV": {"+2": -2.35, "+1": -0.06, "0": 1.95, "-1": 4.73, "-2": 8.14}, "formation_energy_with_fermi_level_in_mid_gap_eV": 1.81, "growth_for_these_energies": {"favours_the_defect": "most", "chemical_potentials_from_elements_at_0_K_eV": {"Mo": -3.62, "Te": 0.0}, "in_equilibrium_with": ["elemental Te", "solid MoTe₂O₇ from the Materials Project"]}, "unpaired_electrons": {"+2": 0, "0": 0, "-1": 1, "-2": 2}, "capture_of_a_carrier": {"charge_before": 1, "captures": "electron", "zero_phonon_line_eV": 2.15, "relaxation_energy_eV": 0.97, "mean_phonon_energy_meV": null, "huang_rhys_factor": null, "classical_barrier_to_nonradiative_capture_eV": null, "emission_peak_if_radiative_eV": 1.18, "emission_width_at_300_K_eV": null}}, "bader_charges": {"method": "Bader's partition of r²SCAN's density in our DFT code, on VASP's structures and spins, in units of e. They are usually much smaller than formal charges.", "by_the_cell's_charge": {"+2": {"guest": 2.77, "atom_that_it_replaces": 2.48, "nearest_neighbours": [{"element": "O", "count": 4, "mean_charge": -1.02, "in_the_perfect_crystal": -1.24}]}, "0": {"guest": 2.76, "atom_that_it_replaces": 2.48, "nearest_neighbours": [{"element": "O", "count": 5, "mean_charge": -1.08, "in_the_perfect_crystal": -1.24}]}, "−1": {"guest": 2.55, "atom_that_it_replaces": 2.48, "nearest_neighbours": [{"element": "O", "count": 5, "mean_charge": -1.16, "in_the_perfect_crystal": -1.24}]}, "−2": {"guest": 2.33, "atom_that_it_replaces": 2.48, "nearest_neighbours": [{"element": "O", "count": 6, "mean_charge": -1.22, "in_the_perfect_crystal": -1.24}]}}}, "second_code": {"method": "Our DFT code repeated the stable states in r²SCAN as single points on VASP's structures and spins, with its own PAW files and its own energies of the elements. It then searched each for a lower electronic state, with the spin free and the atoms held. The structures, the band edges, any change in a larger supercell and any hydrogen-like estimate are taken from the first calculation, so those aren't checked.", "levels_above_valence_band": {"(+2/0)": {"VASP_eV": 2.15, "dft_eV": 2.16, "difference_as_percent_of_the_gap": 0.2}, "(0/−1)": {"VASP_eV": 2.78, "dft_eV": 2.78, "difference_as_percent_of_the_gap": 0.1}, "(−1/−2)": {"VASP_eV": 3.41, "dft_eV": 3.39, "difference_as_percent_of_the_gap": -0.4}}, "formation_energy_from_the_elements_in_mid_gap": {"VASP_eV": -1.69, "dft_eV": -1.8, "difference_as_percent": -7.0}, "search_by_charge": {"+2": "It found no state more than 0.05 eV lower.", "0": "It found no state more than 0.05 eV lower.", "−1": "It found no state more than 0.05 eV lower.", "−2": "It found no state more than 0.05 eV lower."}}, "g0w0": {"method": "Our DFT code ran G₀W₀ from r²SCAN, without spin–orbit coupling, on the host's own cell, with a k-mesh of 3×3×2, and on the defect's closed shells, with the supercell's 48 sites and one k-point. A closed shell's quasiparticle gives the level with the atoms held, and our own code corrects that for the cell's size, taking its charge as a point. VASP's energy of the relaxation that follows is added where an electron leaves, and subtracted where one arrives. A level that takes several electrons at once is the mean of its steps. These levels weren't converged in the cell's size or checked against measurements, and a d or f level can depend strongly on the functional from which G₀W₀ starts.", "host's_gap_eV": 4.62, "levels": {"(+2/0)": {"r²SCAN's_level_as_percent_of_HSE06's_gap": 52, "G₀W₀'s_level_above_its_valence_band_eV": 2.17, "steps": [{"from_charge": 2, "to_charge": 1, "G₀W₀'s_level_with_the_atoms_held_eV": 3.17, "r²SCAN's_relaxation_energy_eV": 0.8, "change_in_a_larger_supercell_eV": 0.03}, {"from_charge": 0, "to_charge": 1, "G₀W₀'s_level_with_the_atoms_held_eV": 1.39, "r²SCAN's_relaxation_energy_eV": 0.57, "change_in_a_larger_supercell_eV": -0.01}]}, "(0/−1)": {"r²SCAN's_level_as_percent_of_HSE06's_gap": 67, "G₀W₀'s_level_above_its_valence_band_eV": 2.89, "as_percent_of_its_gap": 63, "steps": [{"from_charge": 0, "to_charge": -1, "G₀W₀'s_level_with_the_atoms_held_eV": 4.04, "r²SCAN's_relaxation_energy_eV": 1.02, "change_in_a_larger_supercell_eV": -0.13}]}}}}, "HSE06": {"method": {"name": "HSE06 supercell at one k-point, with the atoms relaxed from where r²SCAN left them after a search in PBEsol, and also from where the other hybrid did, and corrected for its size, with r²SCAN's changes of energy in a larger supercell of 96 atoms", "program": "Our DFT code, after the semilocal runs in VASP 6.6.1, with our own scripts for the search, the relaxations and the size correction", "known_error": "As it's run here, against 33 measured levels of 4d and 5d metals on a site (21 in Si or Ge), this method was 0.12 eV off on average, or 10% of the gap (32% at worst), and mostly too high, where guessing mid-gap is 26% off. Any that it didn't find in the gap (6) count as at its edge. That passed our mark. The tests of the method as it's run here weren't blind: the calculation, and our rules for which values count, were refined after results on those cases had been seen, though nothing was fitted to them."}, "values": {"host_band_gap_eV": 4.2, "stable_charges": [2, 0, -1, -2], "transition_levels": [{"charges": "+2/0", "above_valence_band_eV": 2.04, "below_conduction_band_eV": 2.16}, {"charges": "0/-1", "above_valence_band_eV": 2.57, "below_conduction_band_eV": 1.62}, {"charges": "-1/-2", "above_valence_band_eV": 3.21, "below_conduction_band_eV": 0.99}]}}, "DD-RSH-CAM": {"method": {"name": "DD-RSH-CAM supercell at one k-point, with the atoms relaxed from where r²SCAN left them after a search in PBEsol, and also from where the other hybrid did, and corrected for its size, with r²SCAN's changes of energy in a larger supercell of 96 atoms", "program": "Our DFT code, after the semilocal runs in VASP 6.6.1, with our own scripts for the search, the relaxations and the size correction", "known_error": "As it's run here, against 31 measured levels of 4d and 5d metals on a site (21 in Si or Ge), this method was 0.17 eV off on average, or 13% of the gap (32% at worst), and mostly too high, where guessing mid-gap is 25% off. Any that it didn't find in the gap (6) count as at its edge. That passed our mark. It gave no value for 2 more. The tests of the method as it's run here weren't blind: the calculation, and our rules for which values count, were refined after results on those cases had been seen, though nothing was fitted to them."}, "values": {"host_band_gap_eV": 4.97, "stable_charges": [2, 0, -1, -2], "further_charges_may_be_stable": true, "transition_levels": [{"charges": "+2/0", "above_valence_band_eV": 2.38, "below_conduction_band_eV": 2.59}, {"charges": "0/-1", "above_valence_band_eV": 2.74, "below_conduction_band_eV": 2.23}, {"charges": "-1/-2", "above_valence_band_eV": 3.5, "below_conduction_band_eV": 1.47}]}}}, "formation_energy_from_the_elements_in_mid_gap": {"about": "The guest comes from its element at 0 K, and any atom that it replaces returns to its own, so no compound limits their chemical potentials. The Fermi level is in the middle of HSE06's gap, and each method has its own lowest charge there. The elements have r²SCAN's structures and magnetic orders in each method, but for weak moments and moves worth under 0.05 eV, and any change that r²SCAN found in a larger supercell is added in each. Unless it's noted otherwise, the r²SCAN and rev-vdW-DF2 values are VASP's, shifted by our DFT code's difference from it on single points in r²SCAN. The HSE06 value comes from the same code and supercells as its levels, with no dispersion forces. The rev-vdW-DF2 value comes from single points in VASP on r²SCAN's structures and spins, at each charge within 0.5 eV of the lowest in r²SCAN. HSE06's and rev-vdW-DF2's formation energies haven't been checked against measurements. The charge in mid-gap is +2 in r²SCAN, 0 in HSE06, +2 in rev-vdW-DF2. HSE06's value rests on elemental Mo, and a hybrid is poorly suited to a metal with partly filled d bands.", "r²SCAN": {"program": "VASP, shifted towards our DFT code", "charge": 2, "energy_eV": -1.8}, "HSE06": {"program": "our DFT code", "charge": 0, "energy_eV": -1.42, "by_charge_with_fermi_level_at_valence_band_top_eV": {"+2": -5.49, "0": -1.42, "−1": 1.16, "−2": 4.36}}, "rev-vdW-DF2": {"program": "VASP, shifted towards our DFT code", "charge": 2, "energy_eV": -1.74}, "agreement": {"on_the_sign": "they agree", "spread_eV": 0.38, "spread_as_percent_of_the_mean_size": 23}}, "explaining_quantities": {"about": "These are for the first supercell, and the charges that came out stable, except those whose energy is only an estimate. Each functional relaxes from the last one's structure, and stops once it's predicted to gain under 8 meV more (16 in r²SCAN, after its first step), so distances may be a few hundredths of an Å off its own minimum, or still the last one's. One k-point can split bonds that should be equal, by as much as 6% for a soft centre in a narrow gap, and so a splitting of that size doesn't show a real distortion. A guest's move off its site may be false too. Orbitals are Kohn–Sham ones at the supercell's one k-point, which misses the band edges, and count from that functional's own valence-band top with no correction for the cell's charge, so they aren't transition levels. The nearest atoms needn't all be bonded.", "host_band_edges_on_r²SCAN's_structure_with_the_mean_potentials_aligned": {"r²SCAN": {"valence_band_top_eV": 0.0, "conduction_band_bottom_eV": 3.41}, "HSE06": {"valence_band_top_eV": -0.56, "conduction_band_bottom_eV": 3.61}}, "host_static_permittivity_in_r²SCAN_principal_values": [19.5, 19.5, 24.2], "r²SCAN": {"moments_and_shares": "within VASP's atomic spheres", "nearest_atoms_of_the_replaced_atom_Å": {"O": [1.88, 1.88, 2.12, 2.12]}, "by_charge": {"+2": {"nearest_atoms_Å": {"O": [1.71, 1.71, 1.9, 1.9]}, "guest_off_its_site_Å": 0.15, "largest_move_of_a_host_atom_Å": 0.52, "the_cell's_moment_μB": 0, "highest_filled_orbital": {"eV": 0.02, "percent_on_the_guest": 0}, "lowest_empty_orbital": {"eV": 2.16, "percent_on_the_guest": 65}}, "0": {"nearest_atoms_Å": {"O": [1.69, 1.78, 1.82, 2.02, 2.04]}, "guest_off_its_site_Å": 0.24, "largest_move_of_a_host_atom_Å": 2.17, "the_cell's_moment_μB": 0, "highest_filled_orbital": {"eV": 1.28, "percent_on_the_guest": 1}, "lowest_empty_orbital": {"eV": 2.7, "percent_on_the_guest": 69}}, "-1": {"nearest_atoms_Å": {"O": [1.72, 1.88, 1.92, 2.05, 2.09]}, "guest_off_its_site_Å": 0.12, "largest_move_of_a_host_atom_Å": 1.79, "the_cell's_moment_μB": 1, "moment_on_the_guest_μB": 0.83, "highest_filled_orbital": {"eV": 1.73, "percent_on_the_guest": 70}, "lowest_empty_orbital": {"eV": 3.25, "percent_on_the_guest": 28}}, "-2": {"nearest_atoms_Å": {"O": [1.92, 1.97, 2.01, 2.01, 2.08, 2.3]}, "guest_off_its_site_Å": 0.23, "largest_move_of_a_host_atom_Å": 1.45, "the_cell's_moment_μB": 2, "moment_on_the_guest_μB": 1.64, "highest_filled_orbital": {"eV": 1.92, "percent_on_the_guest": 67}, "lowest_empty_orbital": {"eV": 2.66, "percent_on_the_guest": 71}}}}, "HSE06": {"moments_and_shares": "Hirshfeld's and Voronoi's, in our DFT code", "nearest_atoms_of_the_replaced_atom_Å": {"O": [1.87, 1.87, 2.11, 2.11]}, "by_charge": {"+2": {"nearest_atoms_Å": {"O": [1.69, 1.69, 1.88, 1.88]}, "guest_off_its_site_Å": 0.14, "largest_move_of_a_host_atom_Å": 0.54, "the_cell's_moment_μB": 0, "highest_filled_orbital": {"eV": 0.03, "percent_on_the_guest": 0}, "lowest_empty_orbital": {"eV": 3.1, "percent_on_the_guest": 53}}, "0": {"nearest_atoms_Å": {"O": [1.68, 1.79, 2.01, 2.04]}, "guest_off_its_site_Å": 0.23, "largest_move_of_a_host_atom_Å": 2.18, "the_cell's_moment_μB": 0, "highest_filled_orbital": {"eV": 1.44, "percent_on_the_guest": 0}, "lowest_empty_orbital": {"eV": 3.76, "percent_on_the_guest": 53}}, "-1": {"nearest_atoms_Å": {"O": [1.68, 1.87, 1.93, 2.05, 2.07]}, "guest_off_its_site_Å": 0.16, "largest_move_of_a_host_atom_Å": 1.93, "the_cell's_moment_μB": 1, "moment_on_the_guest_μB": 0.81, "highest_filled_orbital": {"eV": 1.62, "percent_on_the_guest": 3}, "lowest_empty_orbital": {"eV": 4.23, "percent_on_the_guest": 8}}, "-2": {"nearest_atoms_Å": {"O": [1.89, 1.98, 1.99, 2.02, 2.07, 2.3]}, "guest_off_its_site_Å": 0.24, "largest_move_of_a_host_atom_Å": 1.44, "the_cell's_moment_μB": 2, "moment_on_the_guest_μB": 1.6, "highest_filled_orbital": {"eV": 1.65, "percent_on_the_guest": 46}, "lowest_empty_orbital": {"eV": 3.64, "percent_on_the_guest": 56}}}}, "DD-RSH-CAM": {"moments_and_shares": "Hirshfeld's and Voronoi's, in our DFT code", "nearest_atoms_of_the_replaced_atom_Å": {"O": [1.85, 1.85, 2.09, 2.09]}, "by_charge": {"+2": {"nearest_atoms_Å": {"O": [1.67, 1.67, 1.86, 1.86]}, "guest_off_its_site_Å": 0.13, "largest_move_of_a_host_atom_Å": 0.57, "the_cell's_moment_μB": 0, "highest_filled_orbital": {"eV": 0.01, "percent_on_the_guest": 0}, "lowest_empty_orbital": {"eV": 3.85, "percent_on_the_guest": 53}}, "0": {"nearest_atoms_Å": {"O": [1.65, 1.77, 2.01, 2.04]}, "guest_off_its_site_Å": 0.2, "largest_move_of_a_host_atom_Å": 2.23, "the_cell's_moment_μB": 0, "highest_filled_orbital": {"eV": 1.53, "percent_on_the_guest": 0}, "lowest_empty_orbital": {"eV": 4.59, "percent_on_the_guest": 54}}, "-1": {"nearest_atoms_Å": {"O": [1.66, 1.86, 1.9, 2.05, 2.05]}, "guest_off_its_site_Å": 0.17, "largest_move_of_a_host_atom_Å": 2.11, "the_cell's_moment_μB": 1, "moment_on_the_guest_μB": 0.84, "highest_filled_orbital": {"eV": 1.64, "percent_on_the_guest": 1}, "lowest_empty_orbital": {"eV": 5.04, "percent_on_the_guest": 5}}, "-2": {"nearest_atoms_Å": {"O": [1.88, 1.97, 1.98, 2.02, 2.05, 2.31]}, "guest_off_its_site_Å": 0.24, "largest_move_of_a_host_atom_Å": 1.49, "the_cell's_moment_μB": 2, "moment_on_the_guest_μB": 1.65, "highest_filled_orbital": {"eV": 1.34, "percent_on_the_guest": 19}, "lowest_empty_orbital": {"eV": 4.37, "percent_on_the_guest": 57}}}}}, "structure": {"host": {"relaxed_in": "r²SCAN", "relaxed_by": "our DFT code", "cell": {"a": 4.844, "c": 7.703}, "sites": [["Te", "4a", 0.0299, 0.0299, 0], ["O", "8b", 0.1388, 0.2619, 0.1841]], "starting_structure": "a measured one from the Crystallography Open Database"}, "defect_in_r²SCAN": {"supercell_vectors_Å": [[-9.689, 0.0, 0.0], [0.0, -9.689, 0.0], [-4.844, -4.844, 7.703]], "the_16_nearest_atoms_from_the_guest_by_charge_Å": {"+2": [["O", 0.46, 1.02, 1.29], ["O", 1.03, 0.47, -1.28], ["O", -1.52, 0.99, -0.55], ["O", 0.98, -1.52, 0.56], ["O", -0.81, -1.4, -2.24], ["O", -1.41, -0.81, 2.27], ["O", -1.41, -3.39, -0.44], ["O", -3.39, -1.41, 0.46], ["Te", -2.58, 1.9, -1.92], ["Te", 1.9, -2.58, 1.94], ["Te", -0.31, -0.37, -3.75], ["Te", -0.38, -0.31, 3.77], ["O", 1.55, 3.47, 0.56], ["O", 3.47, 1.56, -0.54], ["Te", 2.48, 2.21, -2.0], ["Te", 2.21, 2.48, 2.02]], "0": [["O", -1.17, -1.2, -0.27], ["O", 0.95, 0.32, -1.47], ["O", 0.24, 0.84, 1.6], ["O", -1.32, 1.46, -0.48], ["O", 1.4, -1.38, 0.56], ["O", -1.72, -0.96, 2.58], ["O", 1.4, 3.24, 0.59], ["Te", 2.05, 2.26, 2.06], ["Te", -2.56, 1.92, -1.84], ["O", 3.38, 1.43, -0.54], ["Te", 2.36, 2.08, -1.98], ["Te", 1.93, -2.57, 1.93], ["Te", -0.57, -0.65, -3.68], ["Te", -0.44, -0.42, 3.83], ["O", -2.11, 0.81, -3.27], ["O", -3.62, -1.51, 0.64]], "-1": [["O", -0.98, -1.2, -0.75], ["O", 1.11, 0.53, -1.41], ["O", 0.5, 1.17, 1.45], ["O", 1.51, -1.3, 0.5], ["O", -1.39, 1.48, -0.52], ["O", -1.34, -0.8, 2.13], ["Te", 2.1, 2.36, 1.87], ["Te", 2.31, 2.04, -2.04], ["Te", -0.31, -0.36, 3.68], ["Te", 2.06, -2.5, 1.82], ["O", -3.43, -1.4, 0.41], ["Te", -2.47, 2.0, -1.97], ["O", 1.6, 3.46, 0.4], ["O", 3.51, 1.58, -0.64], ["Te", -0.49, -0.59, -3.82], ["O", 0.95, -1.99, 3.26]], "-2": [["O", 0.65, 1.27, 1.28], ["O", -0.51, -1.45, -1.23], ["O", 1.01, 0.64, -1.61], ["O", -1.45, 1.26, -0.61], ["O", 1.63, -1.23, 0.41], ["O", -1.07, -0.72, 1.9], ["O", -3.2, -1.35, 0.2], ["Te", -0.15, -0.31, 3.55], ["Te", 2.28, 1.95, -2.14], ["Te", 2.22, -2.42, 1.71], ["Te", 2.21, 2.45, 1.69], ["Te", -1.96, -2.44, -2.03], ["Te", -2.39, 2.03, -2.09], ["O", 1.12, -1.96, 3.17], ["O", 3.52, 1.48, -0.74], ["O", 1.73, 3.49, 0.17]]}}}, "notes": {"on all the methods": ["Charges from +2 to −2 were calculated, in a supercell of 48 atoms whose images lie 9.7 Å apart. There, at one mean-value k-point, away from Γ, VASP relaxed 99 defect structures with PBEsol, and then, with r²SCAN, the best at each charge that the defect held. A relaxation stops, often at its first step in the second functional, once it is predicted to gain under 4 meV more in the first or 8 meV in the second (16 after its first step), and that gain is counted. One that runs out of steps may have up to 50 meV left. The size correction (after Kumagai and Oba) uses a static permittivity of 19 to 24 by axis. Of the structures in PBEsol, 60 began from random distortions, at charges of +2, +1, 0, −1 and −2, and one of these came to no usable end. Where PBEsol left other forms near the best there, the lowest few were relaxed in r²SCAN too. Last, eight in PBEsol began from the best structure of a nearby charge. That stage, with its finds carried to nearby charges, lowered the first supercell's own state by 0.24 eV at 0, 0.43 eV at −1 and 0.13 eV at −2. Since the first supercell's size can decide between close structures, four more of them, at charges of +2, −1 and −2, were relaxed in r²SCAN in a larger one too. For the charge −2 such a structure lies 0.10 eV (2% of HSE06's gap) below the earlier choice there, and 0.12 eV below it in the first supercell. It takes that one's place in both cells, in another spin that lowers it further in the first. A structure that was replaced didn't go on to the hybrids, in which it could be the lower.", "Only the nearest neighbours are listed, so longer bonds may be left out.", "Every value leaves out spin–orbit coupling, which in r²SCAN narrows the host's gap by 0.09 eV (3%).", "The host was relaxed with its symmetry kept. On a coarser k-mesh that both codes took, VASP's gap with the supercell's PAW files differs from our DFT code's in HSE06 by +0.014 eV (+0.3%), and in DD-RSH-CAM by −0.061 eV (−1.2%). The conduction-band bottom is set by our DFT code's gap, so depths below it from VASP's cells would change by as much against VASP's own.", "DD-RSH-CAM's share of exact exchange comes from the electronic permittivity in r²SCAN, and wasn't made self-consistent. Fitted to the screening in the random-phase approximation on r²SCAN's bands, its inverse range is 1.34 Å⁻¹.", "The search can still miss a lower structure. In 91 settled defects of a random sample, twelve further random starting structures at each charge that they held lowered the least energy at some Fermi level by over 0.1 eV in 11, in r²SCAN's first supercell. The median of those falls was 0.4 eV (17% of the gap), and the largest 1.9 eV. Counting unstable charges too, 27 of 424 states fell by over 0.1 eV. This record's values include no such further random structures.", "At a charge of 0, −1 and −2, the stage with random starts replaced the search's earlier state, for a gain of under 0.5 eV. That earlier state may not have gone on to any larger supercell or hybrid, where it could be the lower. ", "To scale any error here, 0.1 eV is 2.4% of this crystal's gap in HSE06. The tests and other runs of ours that the methods' notes cite mostly used earlier builds of the programs."], "on r²SCAN": ["Aligned by the mean electrostatic potential, HSE06's valence-band top lies 0.56 eV below r²SCAN's, and its conduction-band bottom 0.20 eV above r²SCAN's, whose gap is 3.41 eV with the supercell's settings. Unless it is said below, a deep level stays put while those edges move, so its depth changes by that edge's shift.", "With r²SCAN, VASP also relaxed the states that are stable or nearly so in a larger supercell, of 96 atoms whose images lie 12.4 Å apart, and corrected them likewise. That changed their energies by −0.01 eV at +2, +0.02 eV at +1, +0.01 eV at 0, −0.12 eV at −1 and +0.06 eV at −2. The results include those changes, while the structures and the relaxation that follows a capture are the first cell's. Any other charge takes the change of the nearest one that was repeated, or of that one's earlier structure where the larger cell chose another. Counting from the valence-band top, and with the structures that the larger cell chose, the first cell alone gave (+2/0) at 2.14 eV; (0/−1) at 2.91 eV; (−1/−2) at 3.22 eV. A still larger cell might move (0/−1) and (−1/−2) by up to as much again, either way.", "The level (+2/0) takes more than one electron at once (negative U), and there the charge +1 lies 0.14 eV higher.", "At a charge of +2, it has 4 O at 1.71 to 1.90 Å, where Te had 4 O at 1.88 to 2.13 Å. At a charge of 0, it has 5 O at 1.69 to 2.04 Å, where Te had 4 O at 1.88 to 2.13 Å, and one O atom has moved 2.2 Å towards the defect's site. At a charge of −1, with one unpaired electron and 81% of the atoms' spin on one Mo, it has 5 O at 1.72 to 2.09 Å, where Te had 4 O at 1.88 to 2.13 Å, and one O atom has moved 1.8 Å towards the defect's site. At a charge of −2, with two unpaired electrons and 90% of the atoms' spin on one Mo, it has 6 O at 1.92 to 2.30 Å, where Te had 4 O at 1.88 to 2.13 Å, and one O atom has moved 1.5 Å towards the defect's site.", "At a charge of +1 the defect can capture an electron from the conduction-band bottom, which frees 2.15 eV. The atoms then rearrange, by 12.9 amu^½ Å in mass-weighted distance, and give 0.97 eV to phonons, so the emission peaks at 1.18 eV. Of that relaxation, 0.31 eV is the correction for the cell's size, mostly for the ions' polarisation beyond it. The motion and its forces are only those within the cell. An atom moves by 1.5 Å or more, even to the nearest copy of the final structure. Any error in HSE06's gap passes into these energies. So this capture's relaxation probably includes a step from one well to another, which one pair of parabolas doesn't describe, and no phonon energy, Huang–Rhys factor, barrier or width is given. This capture is at the level (+1/0), 2.02 eV above the valence-band top and 2.15 eV below the conduction-band bottom. That isn't among the levels above, since the state at a charge of +1 misses being stable by 0.14 eV where it comes nearest. In that state, with one unpaired electron and 64% of the atoms' spin on one Te, it has 4 O at 1.69 to 1.87 Å, where Te had 4 O at 1.88 to 2.13 Å, and lies 0.3 Å off the site, and one O atom has moved 1.8 Å off its site. This isn't the light of a transition within Mo's own d or f shells, which wasn't calculated. The electron is taken from its band's edge, though by this method it first traps itself in this crystal, by 0.48 eV, which would lower the zero-phonon line by as much. In our tests of an earlier version of this method in GaN, emission peaks were 0.15 to 0.9 eV too low, or 4 to 26% of its gap.", "Where Mo has a partly filled d or f shell, its levels are less sure, since r²SCAN misplaces such a shell.", "O₂ is taken as no richer than at 1000 K and 1 bar, and all else is at 0 K. With the Fermi level less than 1.18 eV above the valence-band top, or less than 0.09 eV below the conduction-band bottom, its energy is below zero, so it would form until it had pushed the Fermi level back.", "HSE06 often makes so wide a gap too narrow, by a few tenths of an eV or, in the widest, by over 2 eV, so levels may lie further from one edge or both than is given, and one just inside the true gap may be missed. The edges' error also passes into the formation energies of charged states, and of those with a shallow or localised carrier.", "The chemical potentials rest on energies at 0 K in r²SCAN, by our DFT code, of the elements, the host and any competing phases, each relaxed within its symmetry and searched for lower magnetic states in small cells. Those phases were picked from lists of known and predicted crystals by earlier calculations and learned potentials' estimates, so one may have been missed. Unmeasured cells that seem to be only the host with a little of the guest weren't counted."], "on HSE06": ["Our DFT code then relaxed the perfect cell and seven of the defect's structures in HSE06, on the same lattice. The perfect cell's atoms moved by up to 0.02 Å, which gained 0.09 eV, and the defect's structures were given the same moves beforehand. The valence-band top and the gap of 4.20 eV are HSE06's by our DFT code for the crystal's own cell, whose atoms were relaxed likewise, but on a k-mesh and with its symmetry kept. That widened the gap by 0.03 eV.", "At each structure's end our DFT code searched for a lower electronic state, with the net spin free. The atoms were held in that search, so it can miss a state that is lower only once they have moved. For the states that count it found none more than 0.03 eV lower.", "At a charge of −1 the defect was also relaxed from the structure and spin that it has in DD-RSH-CAM, which gave no clearly lower state that it holds tightly.", "With r²SCAN, VASP also relaxed the states that are stable or nearly so in a larger supercell, of 96 atoms whose images lie 12.4 Å apart, and corrected them likewise. That changed their energies by −0.01 eV at +2, +0.02 eV at +1, +0.01 eV at 0, −0.12 eV at −1 and +0.06 eV at −2. HSE06 wasn't run in that cell, and its energies at those charges are given the same changes. A still larger cell might move a level by up to as much again, either way. Any other charge takes the change of the nearest one that was repeated, or of that one's earlier structure where the larger cell chose another.", "As the Fermi level rises through the gap, the defect's charge goes from +2 to 0, then −1, then −2. (+2/0) lies 2.04 eV above the valence-band top and 2.16 eV below the conduction-band bottom. It takes more than one electron at once (negative U), and there the charge +1 lies 0.11 eV higher. (0/−1) lies 2.57 eV above the valence-band top and 1.62 eV below the conduction-band bottom. (−1/−2) lies 3.21 eV above the valence-band top and 0.99 eV below the conduction-band bottom.", "Counting from the valence-band top, the study from r²SCAN's energies, in HSE06's gap of 4.17 eV on r²SCAN's structure, has (+2/0) at 2.15 eV; (0/−1) at 2.78 eV; (−1/−2) at 3.41 eV.", "At a charge of +2, it has 4 O at 1.69 to 1.88 Å, where Te had 4 O at 1.87 to 2.12 Å. At a charge of 0, it has 5 O at 1.68 to 2.04 Å, where Te had 4 O at 1.87 to 2.12 Å, and one O atom has moved 2.2 Å towards the defect's site. At a charge of −1, with one unpaired electron and 74% of the atoms' spin on one Mo, it has 5 O at 1.68 to 2.07 Å, where Te had 4 O at 1.87 to 2.12 Å, and one O atom has moved 1.9 Å towards the defect's site. At a charge of −2, with two unpaired electrons and 80% of the atoms' spin on one Mo, it has 6 O at 1.89 to 2.30 Å, where Te had 4 O at 1.87 to 2.12 Å, and one O atom has moved 1.4 Å towards the defect's site.", "The defect's own relaxation in HSE06 gained 0.03 eV at +2, 0.07 eV at +1, 0.07 eV at 0, 0.13 eV at −1 and 0.08 eV at −2.", "The following capture's numbers are only for information, and aren't settled, since one of its two states isn't counted as stable. At a charge of +1 the defect can capture a hole from the valence-band top, which frees 2.14 eV. Of that relaxation, 0.34 eV is the correction for the cell's size, mostly for the ions' polarisation beyond it. The motion and its forces are only those within the cell. By the forces that set off that motion, the phonons' mean energy is 37 meV, and so the Huang–Rhys factor is 47. That makes the band 0.60 eV wide at half its height in the cold, and 0.77 eV at 300 K. The two states' parabolas cross 0.02 eV up, which is the classical barrier to capture without light. Any error in HSE06's gap passes into these energies. This capture is at the level (+2/+1), 2.14 eV above the valence-band top and 2.05 eV below the conduction-band bottom. That isn't among the levels above, since the state at a charge of +1 misses being stable by 0.11 eV where it comes nearest. In that state, with one unpaired electron and 67% of the atoms' spin on one Te, it has 4 O at 1.67 to 1.86 Å, where Te had 4 O at 1.87 to 2.12 Å, and lies 0.3 Å off the site, and one O atom has moved 1.8 Å off its site.", "Where Mo has a partly filled d or f shell, its levels are less sure, since its starting structures and spins come from semilocal functionals, and a hybrid too can misplace such a shell.", "HSE06 often makes so wide a gap too narrow, by a few tenths of an eV or, in the widest, by over 2 eV, so levels may lie further from one edge or both than is given, and one just inside the true gap may be missed."], "on DD-RSH-CAM": ["Our DFT code then relaxed the perfect cell and seven of the defect's structures in DD-RSH-CAM, on the same lattice. The perfect cell's atoms moved by up to 0.05 Å, which gained 0.74 eV, and the defect's structures were given the same moves beforehand. The valence-band top and the gap of 4.97 eV are DD-RSH-CAM's by our DFT code for the crystal's own cell, whose atoms were relaxed likewise, but on a k-mesh and with its symmetry kept. That widened the gap by 0.08 eV. DD-RSH-CAM's share of exact exchange falls from 100% at short range to 20% at long range, which is the inverse of the crystal's electronic permittivity, and is half way between at 0.4 Å.", "At each structure's end our DFT code searched for a lower electronic state, with the net spin free. The atoms were held in that search, so it can miss a state that is lower only once they have moved. For the states that count it found none more than 0.03 eV lower.", "At a charge of −1 the defect was also relaxed from the structure and spin that it has in HSE06, which gave no clearly lower state that it holds tightly.", "With r²SCAN, VASP also relaxed the states that are stable or nearly so in a larger supercell, of 96 atoms whose images lie 12.4 Å apart, and corrected them likewise. That changed their energies by −0.01 eV at +2, +0.02 eV at +1, +0.01 eV at 0, −0.12 eV at −1 and +0.06 eV at −2. DD-RSH-CAM wasn't run in that cell, and its energies at those charges are given the same changes. A still larger cell might move a level by up to as much again, either way. Any other charge takes the change of the nearest one that was repeated, or of that one's earlier structure where the larger cell chose another.", "As the Fermi level rises through the gap, the defect's charge goes from +2 to 0, then −1, then −2. (+2/0) lies 2.38 eV above the valence-band top and 2.59 eV below the conduction-band bottom. It takes more than one electron at once, but there the charge +1 lies 0.04 eV higher, so near that a negative U isn't shown. (0/−1) lies 2.74 eV above the valence-band top and 2.23 eV below the conduction-band bottom. (−1/−2) lies 3.50 eV above the valence-band top and 1.47 eV below the conduction-band bottom.", "Counting from the valence-band top, the study from r²SCAN's energies, in HSE06's gap of 4.2 eV, has (+2/0) at 2.15 eV; (0/−1) at 2.78 eV; (−1/−2) at 3.41 eV. That puts (+2/0) 2.01 eV, (0/−1) 1.39 eV and (−1/−2) 0.76 eV below HSE06's conduction-band bottom.", "At a charge of +2, it has 4 O at 1.67 to 1.86 Å, where Te had 4 O at 1.85 to 2.10 Å. At a charge of 0, it has 5 O at 1.65 to 2.04 Å, where Te had 4 O at 1.85 to 2.10 Å, and one O atom has moved 2.2 Å towards the defect's site. At a charge of −1, with one unpaired electron and 73% of the atoms' spin on one Mo, it has 5 O at 1.66 to 2.05 Å, where Te had 4 O at 1.85 to 2.10 Å, and one O atom has moved 2.1 Å towards the defect's site. At a charge of −2, with two unpaired electrons and 82% of the atoms' spin on one Mo, it has 5 O at 1.88 to 2.05 Å, where Te had 4 O at 1.85 to 2.10 Å, and one O atom has moved 1.5 Å towards the defect's site.", "The defect's own relaxation in DD-RSH-CAM gained 0.07 eV at +2, 0.17 eV at +1, 0.38 eV at 0, 0.47 eV at −1 and 0.14 eV at −2.", "The following capture's numbers are only for information, and aren't settled, since one of its two states isn't counted as stable. At a charge of +2 the defect can capture an electron from the conduction-band bottom, which frees 2.55 eV. Its luminescence isn't settled, since in one parabola the forces would account for under half of the relaxation within the cell (as where a bond forms or breaks, or more rarely where one k-point sets the two states' unlike orientations apart in energy), so these numbers are only for information. The atoms then move, by 7.8 amu^½ Å in mass-weighted distance, and give 0.88 eV to phonons, so the emission peaks at 1.67 eV. Of that relaxation, 0.33 eV is the correction for the cell's size, mostly for the ions' polarisation beyond it. The motion and its forces are only those within the cell. By the forces that set off that motion, the phonons' mean energy is 118 meV, and so the Huang–Rhys factor is 7.5. That makes the band 0.76 eV wide at half its height in the cold, and 0.77 eV at 300 K. The two states' parabolas cross 0.79 eV up, which is the classical barrier to capture without light. Any error in DD-RSH-CAM's gap passes into these energies. This capture is at the level (+2/+1), 2.42 eV above the valence-band top and 2.55 eV below the conduction-band bottom. That isn't among the levels above, since the state at a charge of +1 misses being stable by 0.04 eV where it comes nearest. In that state, with one unpaired electron and 68% of the atoms' spin on one Te, it has 4 O at 1.66 to 1.86 Å, where Te had 4 O at 1.85 to 2.10 Å, and lies 0.4 Å off the site, and one O atom has moved 1.8 Å off its site.", "Where Mo has a partly filled d or f shell, its levels are less sure, since its starting structures and spins come from semilocal functionals, and a hybrid too can misplace such a shell.", "In our tests on oxides of Zn, Cd or main-group metals, DD-RSH-CAM's gap was usually wider than the measured one, in nine of them by 0.7 eV on average. So this gap may be too wide, and levels may lie nearer one edge or both than is given."]}, "run_times": ["HSE06 single point, with a search for lower states, in our DFT code, 2 runs (48 atoms): 63 to 151 s each on 8 vCPUs (AMD EPYC).", "HSE06 relaxation, with a search for lower states, in our DFT code, 9 runs (48 atoms): 140 to 1,462 s each on 8 vCPUs (AMD EPYC, Intel Xeon).", "HSE06 band edges of the host in our DFT code (12 atoms): 13 s on 16 vCPUs (AMD EPYC).", "HSE06 relaxation of the host's own cell in our DFT code (12 atoms): 64 s on 8 vCPUs (Intel Xeon).", "HSE06 band edges of the host in our DFT code (12 atoms): 73 s on 8 vCPUs (Intel Xeon).", "DD-RSH-CAM single point, with a search for lower states, in our DFT code, 2 runs (48 atoms): 201 to 1,210 s each on 8 vCPUs (AMD EPYC, Intel Xeon).", "DD-RSH-CAM relaxation, with a search for lower states, in our DFT code, 10 runs (48 atoms): 189 to 3,270 s each on 8 vCPUs (AMD EPYC, Intel Xeon).", "DD-RSH-CAM band edges of the host in our DFT code (12 atoms): 32 s on 16 vCPUs (AMD EPYC).", "DD-RSH-CAM relaxation of the host's own cell in our DFT code (12 atoms): 380 s on 8 vCPUs (Intel Xeon).", "DD-RSH-CAM band edges of the host in our DFT code (12 atoms): 66 s on 8 vCPUs (AMD EPYC).", "HSE06 single point of a reference in our DFT code, 2 runs (1 to 3 atoms): 21 to 43 s each on 8 vCPUs (AMD EPYC).", "r²SCAN single point, with a search for lower states, in our DFT code, 5 runs (48 atoms): 35 to 95 s each on 8 vCPUs (AMD EPYC, Intel Xeon).", "r²SCAN single point of a reference in our DFT code, 2 runs (1 to 3 atoms): 4 to 10 s each on 8 vCPUs (AMD EPYC).", "G₀W₀ of the host in our DFT code (12 atoms): 9 s on 16 vCPUs (AMD EPYC).", "G₀W₀ of a doped supercell in our DFT code, 2 runs (48 atoms): 33 to 42 s each on 16 vCPUs (AMD EPYC)."]}